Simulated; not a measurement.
{"material": "amorphous Al₀.₅Ti₀.₅O₁.₀₇N₀.₄₆ on Ge₇Sn", "family": "amorphous insulators on silicon, germanium and other cubic channels", "design": {"channel": "Ge7Sn", "host": "Al", "guest": "Ti", "share": 0.5, "nitrogen": 0.3}, "what": "one periodic stack of amorphous Al₀.₅Ti₀.₅O₁.₀₇N₀.₄₆ and Ge₇Sn(001), with two interfaces", "formula": "Al30Sn12Ti30Ge76N32O73", "method": "A stack is periodic, with two abrupt interfaces on Ge₇Sn(001), and has no native oxide, interlayer, hydrogen or fixed charge. The insulator has just enough extra anions to take the electrons of the faces' cut bonds. The channel is an unstrained, ordered cell of eight atoms, and not a random alloy. The insulator was melted and quenched between the faces by the learned potential PET-MAD, with every mass set to 25 u, under restraints that keep the channel whole, its back bonds free of anions, the anions apart and the film unpolarised. Then r²SCAN relaxed it for up to about eight steps at one k-point, with the channel's inner planes held, and lined up the two sides by the potentials at their atoms. The insulator's edges are medians over 6 cells of the glass alone, which PET-MAD quenched and r²SCAN relaxed. They are from PBE0 with 1/ε∞ of exact exchange, in one snapshot of PET-MAD's zero-point and 300 K vibrations. The channel's edges are HSE06's at r²SCAN's lattice, with the valence edge raised as spin–orbit coupling raises r²SCAN's. The code is our DFT code, but for the channel's lattice and spin–orbit shift and the glass's ε∞, which are VASP's.", "check_against_measurements": {"summary": "This method failed its check, against internal photoemission from one group on 12 channels and photoemission from seven groups on silicon. Between channels, a change in the insulator's conduction edge over the channel's valence edge was 0.68 eV off (root mean square), where 0.5 was allowed and predicting no change gives 0.70. A change of insulator was 0.69 eV off for electrons, against 0.64, and 0.87 for holes, against 0.92. Without silica, both were about twice as far off as predicting no change. Against internal photoemission, the conduction edges of insulators other than silica lay 0.5 eV too low on silicon, on average, and 0.5 eV too high on germanium. Barriers for holes were 0.7 eV too high on average, and Al₂O₃'s and HfO₂'s on silicon 0.9 to 2.3 eV too high. Nine of the alloy channels weren't compared, SiGe among them. The channel's gap, which the barrier for electrons subtracts, is unchecked, as are the density, the permittivity and the bonds.", "properties": {}}, "caveats": ["The potential feels no long-range field, and it sets where the ions near the interface end up, and so the interface's dipole. Melting eight pairs again in r²SCAN moved their mean barriers by up to 0.7 eV, and the standard errors leave that out.", "A stack has a gap if r²SCAN gives it over 0.3 eV at its one k-point. The others are averaged in, and the mean is unsound if they are the majority.", "By our own rule, a cell is partly crystallised if its cations' strongest Bragg peak is over half a perfect crystal's. Glassy ones have 0.15 to 0.4 of it, and some lie between.", "The hybrid's gaps of these glasses can miss those of real films by about 2 eV either way. Silica's is 9.9 eV against a measured 8.9 (Afanas'ev and Stesmans, 2000)."], "caution": "Some of these results are doubtful; see the notes after them.", "against_photoemission": "This very pair wasn't compared. In the check's Al₂O₃ on Ge₇Sn, the insulator's conduction edge over the channel's valence edge is within 0.1 eV of one group's measured value, and the barrier for holes is 0.97 eV above what follows from that group's gap of the insulator. Nitrogen moves the valence edge, and this design may miss by another amount.", "this_stack": {"electron_barrier_ev": 1.464, "hole_barrier_ev": 2.617, "r2scan_gap_at_one_k_point_ev": 0.446}, "mean_of_all_stacks": {"electron_barrier_ev": null, "hole_barrier_ev": null, "percent_with_a_gap": 40.0}, "partly_crystallised": false, "strongest_bragg_peak_of_the_cations": 0.313, "mean_atom_of_the_channel_faces": {"bonds_to_insulator_anions": 2.0, "bonds_to_insulator_cations": 0.312, "bonds_along_the_face": 0.0, "share_with_under_four_bonds": 0.0}, "largest_force_left_ev_angstrom": 0.068, "quench_ps": 14.1, "structure_from_learned_potential": {"lattice_angstrom": [[11.592, 0.0, 0.0], [0.0, 11.592, 0.0], [0.0, 0.0, 31.371]], "sites_fractional": [["Ge", 0.9809, 0.9676, 0.4683], ["Ge", 0.2677, 0.307, 0.4703], ["Ge", 0.0095, 0.491, 0.457], ["Ge", 0.1932, 0.7056, 0.458], ["Ge", 0.5006, 0.0153, 0.4693], ["Ge", 0.7204, 0.2051, 0.4686], ["Ge", 0.4805, 0.491, 0.476], ["Ge", 0.7718, 0.7763, 0.465], ["Ge", 0.1383, 0.3826, 0.4113], ["Sn", 0.355, 0.1334, 0.4226], ["Ge", 0.1063, 0.8635, 0.4162], ["Sn", 0.3787, 0.6277, 0.4199], ["Ge", 0.6159, 0.3674, 0.4268], ["Sn", 0.8762, 0.1184, 0.4159], ["Ge", 0.6221, 0.8811, 0.4207], ["Sn", 0.8634, 0.619, 0.416], ["Ge", 0.0077, 0.2547, 0.3699], ["Ge", 0.2384, 0.9916, 0.3727], ["Ge", 0.9937, 0.7459, 0.3675], ["Ge", 0.2565, 0.5037, 0.3671], ["Ge", 0.4975, 0.2516, 0.3733], ["Ge", 0.7425, 0.9927, 0.3691], ["Ge", 0.5068, 0.758, 0.3718], ["Ge", 0.7327, 0.4846, 0.3723], ["Ge", 0.125, 0.125, 0.3249], ["Ge", 0.375, 0.375, 0.3249], ["Ge", 0.125, 0.625, 0.3249], ["Ge", 0.375, 0.875, 0.3249], ["Ge", 0.625, 0.125, 0.3249], ["Ge", 0.875, 0.375, 0.3249], ["Ge", 0.625, 0.625, 0.3249], ["Ge", 0.875, 0.875, 0.3249], ["Ge", 0.0041, 0.9959, 0.2802], ["Ge", 0.2459, 0.2541, 0.2802], ["Ge", 0.0041, 0.4959, 0.2802], ["Ge", 0.2459, 0.7541, 0.2802], ["Ge", 0.5041, 0.9959, 0.2802], ["Ge", 0.7459, 0.2541, 0.2802], ["Ge", 0.5041, 0.4959, 0.2802], ["Ge", 0.7459, 0.7541, 0.2802], ["Ge", 0.125, 0.375, 0.2325], ["Sn", 0.375, 0.125, 0.2325], ["Ge", 0.125, 0.875, 0.2325], ["Sn", 0.375, 0.625, 0.2325], ["Ge", 0.625, 0.375, 0.2325], ["Sn", 0.875, 0.125, 0.2325], ["Ge", 0.625, 0.875, 0.2325], ["Sn", 0.875, 0.625, 0.2325], ["Ge", 0.0041, 0.2541, 0.1848], ["Ge", 0.2459, 0.9959, 0.1848], ["Ge", 0.0041, 0.7541, 0.1848], ["Ge", 0.2459, 0.4959, 0.1848], ["Ge", 0.5041, 0.2541, 0.1848], ["Ge", 0.7459, 0.9959, 0.1848], ["Ge", 0.5041, 0.7541, 0.1848], ["Ge", 0.7459, 0.4959, 0.1848], ["Ge", 0.125, 0.125, 0.1401], ["Ge", 0.375, 0.375, 0.1401], ["Ge", 0.125, 0.625, 0.1401], ["Ge", 0.375, 0.875, 0.1401], ["Ge", 0.625, 0.125, 0.1401], ["Ge", 0.875, 0.375, 0.1401], ["Ge", 0.625, 0.625, 0.1401], ["Ge", 0.875, 0.875, 0.1401], ["Ge", 0.0052, 0.9988, 0.0951], ["Ge", 0.2553, 0.2456, 0.095], ["Ge", 0.0094, 0.492, 0.0937], ["Ge", 0.2463, 0.7591, 0.0923], ["Ge", 0.5096, 0.9921, 0.0927], ["Ge", 0.7433, 0.2614, 0.094], ["Ge", 0.5, 0.5086, 0.0937], ["Ge", 0.7515, 0.7473, 0.0945], ["Ge", 0.1383, 0.3699, 0.0487], ["Sn", 0.3822, 0.1209, 0.0427], ["Ge", 0.1286, 0.8871, 0.0447], ["Sn", 0.3943, 0.6562, 0.0413], ["Ge", 0.6286, 0.3947, 0.0471], ["Sn", 0.8851, 0.1395, 0.0487], ["Ge", 0.6322, 0.8666, 0.0457], ["Sn", 0.8892, 0.6279, 0.0443], ["Ge", 0.031, 0.2446, 0.9977], ["Ge", 0.2259, 0.0261, 0.9915], ["Ge", 0.9963, 0.7823, 0.9962], ["Ge", 0.2757, 0.4898, 0.0056], ["Ge", 0.5031, 0.2796, 0.0013], ["Ge", 0.7874, 0.9719, 0.008], ["Ge", 0.536, 0.7631, 0.9813], ["Ge", 0.727, 0.5381, 0.9953], ["Ti", 0.3289, 0.428, 0.9236], ["O", 0.6535, 0.1246, 0.5816], ["Ti", 0.6406, 0.6205, 0.7501], ["Al", 0.1703, 0.6571, 0.9253], ["Ti", 0.8764, 0.5951, 0.606], ["O", 0.9753, 0.4279, 0.8836], ["N", 0.9483, 0.3838, 0.6837], ["O", 0.2487, 0.2105, 0.7036], ["O", 0.4208, 0.8408, 0.7725], ["Al", 0.0825, 0.3832, 0.545], ["N", 0.672, 0.7081, 0.6994], ["O", 0.6527, 0.5712, 0.8703], ["Ti", 0.7963, 0.8433, 0.55], ["Ti", 0.8182, 0.1409, 0.5718], ["O", 0.4208, 0.4125, 0.7062], ["O", 0.2529, 0.7664, 0.8139], ["O", 0.8359, 0.8997, 0.6704], ["O", 0.3228, 0.3108, 0.7799], ["N", 0.1718, 0.4371, 0.7094], ["Al", 0.3549, 0.8778, 0.9105], ["O", 0.4334, 0.0643, 0.7095], ["Ti", 0.6659, 0.5904, 0.6596], ["Al", 0.3637, 0.1897, 0.7434], ["O", 0.2476, 0.1269, 0.8501], ["Ti", 0.389, 0.6936, 0.6289], ["Al", 0.534, 0.7939, 0.8093], ["O", 0.8468, 0.8773, 0.8133], ["O", 0.7087, 0.5788, 0.5958], ["Al", 0.8507, 0.3738, 0.5352], ["Ti", 0.4156, 0.4648, 0.7665], ["Ti", 0.7322, 0.9872, 0.7972], ["O", 0.3525, 0.8297, 0.6574], ["O", 0.1717, 0.9613, 0.7777], ["O", 0.1396, 0.6075, 0.872], ["O", 0.4109, 0.9928, 0.5171], ["N", 0.253, 0.942, 0.5691], ["N", 0.7286, 0.7141, 0.5165], ["Al", 0.6054, 0.8969, 0.8938], ["N", 0.246, 0.2929, 0.905], ["Ti", 0.0458, 0.5124, 0.684], ["Ti", 0.6971, 0.8795, 0.6939], ["Ti", 0.5736, 0.7448, 0.5341], ["Ti", 0.0839, 0.2681, 0.7059], ["O", 0.6099, 0.1111, 0.4881], ["Ti", 0.5203, 0.085, 0.8417], ["O", 0.9837, 0.1581, 0.7116], ["O", 0.9015, 0.2026, 0.8258], ["O", 0.6539, 0.4523, 0.6986], ["Al", 0.8255, 0.918, 0.9243], ["Ti", 0.1993, 0.8892, 0.6266], ["Ti", 0.9986, 0.2028, 0.5089], ["O", 0.047, 0.1861, 0.8909], ["O", 0.04, 0.977, 0.8467], ["O", 0.3818, 0.9381, 0.8576], ["O", 0.998, 0.6265, 0.7188], ["Ti", 0.4325, 0.9746, 0.6619], ["Ti", 0.236, 0.1886, 0.6393], ["Ti", 0.7549, 0.2514, 0.8394], ["O", 0.9557, 0.3262, 0.9594], ["N", 0.2698, 0.9943, 0.9361], ["O", 0.0595, 0.7279, 0.9498], ["Al", 0.5505, 0.085, 0.7499], ["O", 0.7665, 0.259, 0.9017], ["Ti", 0.8104, 0.4168, 0.7211], ["N", 0.7924, 0.2782, 0.6075], ["O", 0.2042, 0.4539, 0.5662], ["Ti", 0.3839, 0.3558, 0.5639], ["O", 0.7278, 0.0189, 0.957], ["Ti", 0.3097, 0.2634, 0.8441], ["N", 0.7978, 0.5414, 0.7601], ["Ti", 0.3428, 0.8355, 0.5373], ["O", 0.4508, 0.6905, 0.838], ["Al", 0.7089, 0.6408, 0.916], ["O", 0.0038, 0.7843, 0.7655], ["Ti", 0.1956, 0.1313, 0.9128], ["Al", 0.6303, 0.2623, 0.6062], ["Al", 0.5491, 0.3314, 0.6983], ["O", 0.2297, 0.7358, 0.5956], ["N", 0.879, 0.6366, 0.8349], ["O", 0.5875, 0.0565, 0.8969], ["N", 0.8189, 0.212, 0.5158], ["O", 0.5269, 0.5665, 0.5252], ["O", 0.3261, 0.3222, 0.6286], ["O", 0.0663, 0.829, 0.6649], ["N", 0.3699, 0.3992, 0.5013], ["N", 0.9762, 0.388, 0.4987], ["O", 0.7885, 0.5076, 0.9389], ["Al", 0.0951, 0.33, 0.8831], ["O", 0.5719, 0.2507, 0.6549], ["Al", 0.9301, 0.1955, 0.7649], ["O", 0.7557, 0.3979, 0.8317], ["N", 0.6542, 0.1371, 0.8118], ["O", 0.8485, 0.9863, 0.5845], ["N", 0.2882, 0.5427, 0.7866], ["O", 0.4649, 0.618, 0.7438], ["O", 0.8344, 0.5685, 0.6592], ["O", 0.1637, 0.2764, 0.5113], ["Al", 0.6776, 0.145, 0.9291], ["O", 0.8088, 0.288, 0.7512], ["O", 0.474, 0.796, 0.4957], ["O", 0.5194, 0.6145, 0.6405], ["O", 0.043, 0.5292, 0.7949], ["Al", 0.5106, 0.5527, 0.8505], ["N", 0.9414, 0.4528, 0.5797], ["O", 0.1025, 0.5981, 0.4816], ["O", 0.5441, 0.4806, 0.8007], ["O", 0.5212, 0.2372, 0.7411], ["N", 0.2256, 0.5266, 0.9522], ["N", 0.5878, 0.9319, 0.6545], ["O", 0.1638, 0.3649, 0.8344], ["O", 0.2337, 0.7709, 0.5063], ["O", 0.4028, 0.3901, 0.9783], ["O", 0.5939, 0.2345, 0.9605], ["Ti", 0.009, 0.9335, 0.7936], ["N", 0.7422, 0.7964, 0.8979], ["Al", 0.3013, 0.4271, 0.6722], ["O", 0.908, 0.0437, 0.7743], ["N", 0.2949, 0.5592, 0.6394], ["Ti", 0.1835, 0.5855, 0.6007], ["Al", 0.1196, 0.0363, 0.5626], ["Ti", 0.1599, 0.4258, 0.7791], ["Al", 0.9392, 0.885, 0.63], ["Al", 0.077, 0.7614, 0.7156], ["O", 0.4616, 0.23, 0.8557], ["O", 0.2224, 0.7263, 0.7236], ["Al", 0.9367, 0.6349, 0.774], ["N", 0.6084, 0.9163, 0.8335], ["O", 0.4503, 0.0384, 0.6052], ["N", 0.0546, 0.0484, 0.5097], ["O", 0.8403, 0.0307, 0.8881], ["O", 0.8906, 0.7602, 0.5953], ["O", 0.5475, 0.3789, 0.5797], ["N", 0.6675, 0.7019, 0.799], ["Ti", 0.3249, 0.6978, 0.7637], ["Al", 0.9555, 0.0938, 0.8629], ["N", 0.8659, 0.8833, 0.493], ["N", 0.8918, 0.8853, 0.9761], ["O", 0.4404, 0.7462, 0.5752], ["N", 0.4991, 0.8404, 0.9329], ["N", 0.6648, 0.975, 0.7436], ["Al", 0.3539, 0.0724, 0.563], ["O", 0.0568, 0.296, 0.7656], ["O", 0.2831, 0.7432, 0.9034], ["Al", 0.6318, 0.4954, 0.5568], ["O", 0.0958, 0.2532, 0.6425], ["Al", 0.0088, 0.5553, 0.8512], ["O", 0.0572, 0.9629, 0.606], ["Al", 0.2949, 0.6522, 0.8544], ["Al", 0.7487, 0.5465, 0.8213], ["Ti", 0.3058, 0.9263, 0.8048], ["O", 0.2585, 0.0243, 0.6511], ["Al", 0.783, 0.7654, 0.8404], ["O", 0.2185, 0.1481, 0.582], ["Al", 0.5983, 0.9888, 0.5991], ["N", 0.9931, 0.229, 0.5672], ["N", 0.6333, 0.6432, 0.9675], ["Ti", 0.9412, 0.3229, 0.6192], ["N", 0.3774, 0.5047, 0.8758], ["O", 0.4197, 0.0776, 0.787], ["Al", 0.8622, 0.3791, 0.9211], ["N", 0.6419, 0.8763, 0.5618], ["N", 0.1333, 0.1475, 0.9718], ["O", 0.4049, 0.2155, 0.5514], ["O", 0.048, 0.5899, 0.6307], ["O", 0.7252, 0.4372, 0.5215]]}, "structure_after_r2scan": {"lattice_angstrom": [[11.592, 0.0, 0.0], [0.0, 11.592, 0.0], [0.0, 0.0, 31.371]], "sites_fractional": [["Ge", 0.9808, 0.9594, 0.4679], ["Ge", 0.2683, 0.2932, 0.4675], ["Ge", 0.0192, 0.4886, 0.4564], ["Ge", 0.1979, 0.7051, 0.4563], ["Ge", 0.5057, 0.0093, 0.4697], ["Ge", 0.7215, 0.2017, 0.4668], ["Ge", 0.4808, 0.482, 0.4744], ["Ge", 0.7724, 0.768, 0.4646], ["Ge", 0.1429, 0.3795, 0.4106], ["Sn", 0.3626, 0.1234, 0.4222], ["Ge", 0.1059, 0.8595, 0.4153], ["Sn", 0.3823, 0.6249, 0.4203], ["Ge", 0.6188, 0.364, 0.4267], ["Sn", 0.8798, 0.1155, 0.4166], ["Ge", 0.6258, 0.8763, 0.4217], ["Sn", 0.8675, 0.6127, 0.4171], ["Ge", 0.0076, 0.2539, 0.3697], ["Ge", 0.2377, 0.9905, 0.3719], ["Ge", 0.9917, 0.743, 0.3671], ["Ge", 0.2575, 0.5041, 0.3666], ["Ge", 0.4985, 0.251, 0.3728], ["Ge", 0.7437, 0.992, 0.3694], ["Ge", 0.5075, 0.7581, 0.3713], ["Ge", 0.7337, 0.4844, 0.3717], ["Ge", 0.125, 0.125, 0.3249], ["Ge", 0.375, 0.375, 0.3249], ["Ge", 0.125, 0.625, 0.3249], ["Ge", 0.375, 0.875, 0.3249], ["Ge", 0.625, 0.125, 0.3249], ["Ge", 0.875, 0.375, 0.3249], ["Ge", 0.625, 0.625, 0.3249], ["Ge", 0.875, 0.875, 0.3249], ["Ge", 0.0041, 0.9959, 0.2802], ["Ge", 0.2459, 0.2541, 0.2802], ["Ge", 0.0041, 0.4959, 0.2802], ["Ge", 0.2459, 0.7541, 0.2802], ["Ge", 0.5041, 0.9959, 0.2802], ["Ge", 0.7459, 0.2541, 0.2802], ["Ge", 0.5041, 0.4959, 0.2802], ["Ge", 0.7459, 0.7541, 0.2802], ["Ge", 0.125, 0.375, 0.2325], ["Sn", 0.375, 0.125, 0.2325], ["Ge", 0.125, 0.875, 0.2325], ["Sn", 0.375, 0.625, 0.2325], ["Ge", 0.625, 0.375, 0.2325], ["Sn", 0.875, 0.125, 0.2325], ["Ge", 0.625, 0.875, 0.2325], ["Sn", 0.875, 0.625, 0.2325], ["Ge", 0.0041, 0.2541, 0.1848], ["Ge", 0.2459, 0.9959, 0.1848], ["Ge", 0.0041, 0.7541, 0.1848], ["Ge", 0.2459, 0.4959, 0.1848], ["Ge", 0.5041, 0.2541, 0.1848], ["Ge", 0.7459, 0.9959, 0.1848], ["Ge", 0.5041, 0.7541, 0.1848], ["Ge", 0.7459, 0.4959, 0.1848], ["Ge", 0.125, 0.125, 0.1401], ["Ge", 0.375, 0.375, 0.1401], ["Ge", 0.125, 0.625, 0.1401], ["Ge", 0.375, 0.875, 0.1401], ["Ge", 0.625, 0.125, 0.1401], ["Ge", 0.875, 0.375, 0.1401], ["Ge", 0.625, 0.625, 0.1401], ["Ge", 0.875, 0.875, 0.1401], ["Ge", 0.0021, 0.0002, 0.0962], ["Ge", 0.2525, 0.2463, 0.096], ["Ge", 0.0064, 0.4933, 0.0946], ["Ge", 0.2449, 0.7596, 0.093], ["Ge", 0.5065, 0.9934, 0.0935], ["Ge", 0.7418, 0.2618, 0.095], ["Ge", 0.4986, 0.5101, 0.0942], ["Ge", 0.7489, 0.7473, 0.0947], ["Ge", 0.1313, 0.3672, 0.0505], ["Sn", 0.3755, 0.119, 0.0435], ["Ge", 0.1219, 0.8853, 0.0466], ["Sn", 0.3865, 0.6515, 0.041], ["Ge", 0.6241, 0.3922, 0.0484], ["Sn", 0.8783, 0.1368, 0.0491], ["Ge", 0.626, 0.8656, 0.0471], ["Sn", 0.8841, 0.6249, 0.0444], ["Ge", 0.0244, 0.2423, 0.0004], ["Ge", 0.2171, 0.0234, 0.9947], ["Ge", 0.9887, 0.7817, 0.9987], ["Ge", 0.2664, 0.484, 0.008], ["Ge", 0.4953, 0.2788, 0.0042], ["Ge", 0.7794, 0.9698, 0.0099], ["Ge", 0.5292, 0.7593, 0.9843], ["Ge", 0.7206, 0.5343, 0.9975], ["Ti", 0.3175, 0.421, 0.9261], ["O", 0.6502, 0.1156, 0.5818], ["Ti", 0.6346, 0.6135, 0.7517], ["Al", 0.1594, 0.6498, 0.928], ["Ti", 0.8683, 0.5847, 0.6041], ["O", 0.9658, 0.4189, 0.8859], ["N", 0.9392, 0.3752, 0.6852], ["O", 0.2369, 0.193, 0.7064], ["O", 0.4118, 0.829, 0.7751], ["Al", 0.0881, 0.3673, 0.5435], ["N", 0.6656, 0.6998, 0.7007], ["O", 0.6432, 0.565, 0.8728], ["Ti", 0.8001, 0.8384, 0.5499], ["Ti", 0.8129, 0.136, 0.5694], ["O", 0.4156, 0.4015, 0.7082], ["O", 0.2431, 0.7531, 0.8167], ["O", 0.8336, 0.8854, 0.6694], ["O", 0.3139, 0.2974, 0.7817], ["N", 0.166, 0.4229, 0.7107], ["Al", 0.3448, 0.8712, 0.9138], ["O", 0.4245, 0.0493, 0.7105], ["Ti", 0.6627, 0.5811, 0.6604], ["Al", 0.3541, 0.1778, 0.7448], ["O", 0.2353, 0.1165, 0.8532], ["Ti", 0.3866, 0.6805, 0.6279], ["Al", 0.525, 0.7845, 0.8115], ["O", 0.8362, 0.8678, 0.8149], ["O", 0.7023, 0.569, 0.5951], ["Al", 0.8536, 0.3715, 0.531], ["Ti", 0.4101, 0.4517, 0.7686], ["Ti", 0.7232, 0.9777, 0.7989], ["O", 0.3508, 0.8162, 0.6569], ["O", 0.161, 0.9476, 0.7798], ["O", 0.13, 0.5997, 0.8748], ["O", 0.4124, 0.988, 0.5177], ["N", 0.2544, 0.9279, 0.5704], ["N", 0.7312, 0.7056, 0.5167], ["Al", 0.5959, 0.8909, 0.8957], ["N", 0.2353, 0.2854, 0.9069], ["Ti", 0.0406, 0.5002, 0.6857], ["Ti", 0.6948, 0.87, 0.6942], ["Ti", 0.5788, 0.7347, 0.5349], ["Ti", 0.0751, 0.2554, 0.7073], ["O", 0.6088, 0.1125, 0.4879], ["Ti", 0.5127, 0.0781, 0.8424], ["O", 0.9726, 0.148, 0.7143], ["O", 0.8939, 0.1965, 0.8282], ["O", 0.6486, 0.4409, 0.6983], ["Al", 0.8154, 0.913, 0.9264], ["Ti", 0.201, 0.8736, 0.6265], ["Ti", 0.0015, 0.1904, 0.5082], ["O", 0.0351, 0.1779, 0.8939], ["O", 0.0308, 0.9681, 0.8487], ["O", 0.3675, 0.9264, 0.86], ["O", 0.9914, 0.6128, 0.7213], ["Ti", 0.428, 0.9628, 0.6623], ["Ti", 0.2271, 0.1754, 0.6406], ["Ti", 0.7474, 0.2425, 0.8428], ["O", 0.9425, 0.3225, 0.9635], ["N", 0.2601, 0.9881, 0.9395], ["O", 0.0518, 0.7247, 0.9528], ["Al", 0.5405, 0.071, 0.7493], ["O", 0.7573, 0.2515, 0.9051], ["Ti", 0.8029, 0.407, 0.7222], ["N", 0.7894, 0.2654, 0.6098], ["O", 0.2084, 0.436, 0.5659], ["Ti", 0.383, 0.3507, 0.56], ["O", 0.718, 0.0158, 0.9589], ["Ti", 0.2982, 0.2518, 0.8462], ["N", 0.7875, 0.5322, 0.7622], ["Ti", 0.3496, 0.8297, 0.5349], ["O", 0.4422, 0.6808, 0.8403], ["Al", 0.6991, 0.6353, 0.9186], ["O", 0.9948, 0.7729, 0.7678], ["Ti", 0.1852, 0.1231, 0.9157], ["Al", 0.6264, 0.2522, 0.6069], ["Al", 0.5425, 0.3197, 0.6988], ["O", 0.2241, 0.7194, 0.5973], ["N", 0.8702, 0.627, 0.837], ["O", 0.5774, 0.0503, 0.8986], ["N", 0.8191, 0.211, 0.5142], ["O", 0.5248, 0.5551, 0.5243], ["O", 0.3168, 0.3045, 0.6331], ["O", 0.0662, 0.8107, 0.6679], ["N", 0.3723, 0.3849, 0.4991], ["N", 0.984, 0.385, 0.498], ["O", 0.7796, 0.5021, 0.9412], ["Al", 0.0842, 0.3201, 0.8844], ["O", 0.5653, 0.2399, 0.6552], ["Al", 0.92, 0.1881, 0.767], ["O", 0.7462, 0.3888, 0.8344], ["N", 0.6491, 0.1284, 0.8146], ["O", 0.8467, 0.9847, 0.5771], ["N", 0.2824, 0.5284, 0.7887], ["O", 0.4601, 0.6054, 0.7468], ["O", 0.8287, 0.5642, 0.6582], ["O", 0.1651, 0.2595, 0.5091], ["Al", 0.6633, 0.1403, 0.9316], ["O", 0.7987, 0.2796, 0.7525], ["O", 0.4798, 0.7899, 0.4962], ["O", 0.5164, 0.6041, 0.6412], ["O", 0.0358, 0.5193, 0.7975], ["Al", 0.5011, 0.5432, 0.8533], ["N", 0.9322, 0.4453, 0.5795], ["O", 0.1108, 0.5967, 0.481], ["O", 0.5338, 0.4671, 0.8047], ["O", 0.5128, 0.2237, 0.7412], ["N", 0.2126, 0.5177, 0.9547], ["N", 0.5861, 0.9241, 0.6557], ["O", 0.154, 0.3535, 0.8361], ["O", 0.2365, 0.7733, 0.5044], ["O", 0.3903, 0.3854, 0.9814], ["O", 0.5794, 0.2328, 0.9616], ["Ti", 0.9995, 0.9237, 0.7958], ["N", 0.7331, 0.79, 0.9], ["Al", 0.296, 0.4139, 0.6739], ["O", 0.8999, 0.0364, 0.7776], ["N", 0.2947, 0.544, 0.6396], ["Ti", 0.1821, 0.5695, 0.6012], ["Al", 0.118, 0.0168, 0.5634], ["Ti", 0.151, 0.4137, 0.7807], ["Al", 0.947, 0.8576, 0.6342], ["Al", 0.0727, 0.7467, 0.7191], ["O", 0.4501, 0.2193, 0.8579], ["O", 0.2178, 0.7116, 0.7266], ["Al", 0.9285, 0.6234, 0.7761], ["N", 0.5973, 0.9093, 0.8352], ["O", 0.4487, 0.0263, 0.6059], ["N", 0.0544, 0.0366, 0.5107], ["O", 0.8311, 0.0225, 0.8892], ["O", 0.8925, 0.7501, 0.5953], ["O", 0.5472, 0.3677, 0.5787], ["N", 0.6588, 0.694, 0.8009], ["Ti", 0.3186, 0.683, 0.7668], ["Al", 0.9467, 0.0854, 0.8646], ["N", 0.8647, 0.8756, 0.4921], ["N", 0.8822, 0.8824, 0.9784], ["O", 0.436, 0.7335, 0.5741], ["N", 0.4908, 0.8353, 0.9355], ["N", 0.6579, 0.9635, 0.7449], ["Al", 0.3505, 0.0628, 0.5643], ["O", 0.0453, 0.2884, 0.767], ["O", 0.2739, 0.7357, 0.9071], ["Al", 0.6304, 0.4832, 0.5553], ["O", 0.0849, 0.239, 0.6444], ["Al", 0.0003, 0.5461, 0.8533], ["O", 0.0539, 0.9414, 0.6064], ["Al", 0.2871, 0.6456, 0.8584], ["Al", 0.7388, 0.5367, 0.8236], ["Ti", 0.2953, 0.9114, 0.8073], ["O", 0.2567, 0.0095, 0.6519], ["Al", 0.7749, 0.7559, 0.8426], ["O", 0.2108, 0.1325, 0.5833], ["Al", 0.5966, 0.9795, 0.5996], ["N", 0.9913, 0.2257, 0.5657], ["N", 0.6275, 0.6398, 0.9707], ["Ti", 0.9358, 0.3149, 0.6183], ["N", 0.3678, 0.5, 0.8797], ["O", 0.4133, 0.0668, 0.7883], ["Al", 0.853, 0.3727, 0.9238], ["N", 0.6433, 0.865, 0.5638], ["N", 0.1243, 0.1431, 0.9742], ["O", 0.3957, 0.2068, 0.5529], ["O", 0.048, 0.5703, 0.6318], ["O", 0.726, 0.4332, 0.5193]]}, "definitions": "The barrier for holes is the channel's valence edge less the insulator's, and that for electrons is the insulator's conduction edge less the channel's. By our own rule, the glass's valence edge passes over one filled level for every 20 anions, which in oxides usually puts it 0.2 to 0.7 eV under the highest, and with nitrogen can put it further. Its conduction edge passes over up to as many empty levels that are spread over fewer than ten atoms.", "notes_on_the_results": {"caveats": ["The channel has next to no gap in this calculation, and any that the real one has would lower the barrier for electrons."], "why_null": "Most of this design's stacks have no gap, so charge can cross their interfaces and pin the line-up. The mean barriers are left null, as are those of each stack with no gap."}, "run_times": ["r²SCAN and HSE06 on the channel's crystal in our DFT code (8 atoms): 55 s on 16 vCPUs (Intel Xeon).", "melt, quench and vibrations of the glass with PET-MAD, 6 runs (116 atoms): 3,328 to 3,561 s each on 4 vCPUs (AMD EPYC).", "r²SCAN relaxation of the glass in our DFT code, 6 runs (116 atoms): 139 to 421 s each on 16 vCPUs (AMD EPYC, Intel Xeon).", "levels of the glass in our DFT code, once with HSE06 and twice with dielectric-dependent PBE0, 6 runs (116 atoms): 267 to 682 s each on 16 vCPUs (AMD EPYC, Intel Xeon).", "melt and quench of the insulator on the channel with PET-MAD, 10 runs (253 atoms): 645 to 1,975 s each on 16 vCPUs (AMD EPYC, Intel Xeon).", "r²SCAN relaxation of the stack in our DFT code, 10 runs (253 atoms): 251 to 527 s each on 16 vCPUs (AMD EPYC, Intel Xeon)."]}